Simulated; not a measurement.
{"formula": "CuGaS2", "space_group": "I-42d", "property": "an insulator's onset of absorption, refractive index and limiting solar efficiency", "method": {"name": "an absorption spectrum, starting from the crystal as relaxed in r²SCAN", "program": "dft", "settings": {"gap": "own", "wavelength": 589, "thickness": 500}, "run_in": "r²SCAN", "by_quantity": ["optical gap: r²SCAN with independent particles and r²SCAN's gap, where absorption reaches 1 per μm", "birefringence: r²SCAN with independent particles and r²SCAN's gap, at long wavelengths; in size", "electronic permittivity: r²SCAN with independent particles and r²SCAN's gap; a mean over directions", "refractive index: r²SCAN with independent particles and r²SCAN's gap, at long wavelengths; a mean over directions"], "in_general": "Direct transitions are summed as independent particles, usually on r²SCAN's bands, and all are moved by one shift, to the chosen method's least direct gap. Excitons, local fields, phonons and spin–orbit coupling are left out. Abbe numbers are typically a quarter too high, and absorption near the edge is often only half the measured. The DFT code gives the shifted dielectric function and the gap's transitions, from few k-points, since it interpolates by k·p theory. Our own scripts work out the absorption, indices, Kane energy and a film's limiting efficiency under NREL's ASTM G173 spectrum."}, "structure": {"cell": {"a": 5.319, "c": 10.513}, "sites": [["Cu", "4a", 0, 0, 0], ["Ga", "4b", 0, 0, 0.5], ["S", "8d", 0.2501, 0.25, 0.125]], "relaxed_in": "r²SCAN", "starting_structure": "a measured one from the Crystallography Open Database"}, "values": {"photon_energy_at_which_absorption_reaches_1_per_μm_in_eV": 1.41, "height_of_the_onset_of_absorption_above_the_band_gap_in_eV": 0.16, "Kane_energy_of_the_transition_across_the_least_direct_gap_in_eV": 1.57, "spread_of_the_onset_of_absorption_between_polarisations_in_eV": 0.12, "absorption_coefficient_at_589_nm_in_per_μm": 4.6, "limiting_solar_efficiency_of_a_film_500_nm_thick_in_%": 28.3, "refractive_index_at_589_nm": 3.1, "refractive_index_at_589_nm_if_that_lies_below_the_direct_gap": null, "long-wave_refractive_index_by_independent_particles": 2.77, "electronic_permittivity_by_independent_particles": 7.65, "birefringence_at_589_nm": 0.062, "birefringence_at_589_nm_if_that_lies_below_the_direct_gap": null, "long-wave_birefringence_by_independent_particles": 0.017, "Abbe_number": null}, "notes_on_the_results": {"notes": ["Optical spectrum by independent particles, in the DFT code with r²SCAN, without excitons, local fields, phonons or spin–orbit coupling. The least direct gap is the same as in r²SCAN, 1.25 eV. That is also its band gap.", "The transition across r²SCAN's least direct gap, at Γ, is allowed: its Kane energy 2|p|²/m is 1.57 eV, as a mean over polarisations (0.00 across c and 4.7 along c). Another strong one lies only 0.13 eV higher, and isn't counted.", "Averaged over polarisations, absorption reaches 1 per μm (10⁴ cm⁻¹) at 1.41 eV, which is 0.16 eV above the band gap of 1.25 eV, and 10 per μm at 2.48 eV. At 589 nm (2.10 eV) it is 4.6 per μm.", "Some polarisation reaches 1 per μm at 1.31 eV, and at 1.43 eV all of them do, a spread of 0.12 eV. By axis, it is first reached at 1.43 eV across c and 1.31 eV along c.", "Up to 8 eV, the mean ε₂ has peaks of 5.4 at 2.8 eV, 7.4 at 4.6 eV, 10 at 6.0 eV and 9.4 at 6.9 eV.", "With the ions held, the mean permittivity is 7.65 in the static limit, for a long-wave index of 2.77 and a birefringence of 0.017. At 589 nm the mean refractive index is 3.10 (3.12 across c and 3.06 along c), with a birefringence of 0.062. That photon's energy lies above the direct gap, so the index there is the real part of a complex one, and can change fast with the wavelength. The mean index rises by 0.3933 from 656 to 486 nm, for an Abbe number of 5.3, which doesn't count, since the crystal absorbs at or near those wavelengths.", "Sunlight (AM1.5G) offers 37.5 mA/cm² above the band gap of 1.25 eV, of which a film 500 nm thick on a mirror, with no reflection at its front, absorbs 32.2. With only the radiative loss of a perfect absorber with that gap, the film's efficiency would be 28.3%."]}, "run_times": {"this_calculation": ["r²SCAN single point with independent-particle optics, 2 runs (8 atoms, 147 k-points): 10 s (1 k-point for the optics, 12 empty bands) and 58 s (30 empty bands) on 4 vCPUs (AMD EPYC)."]}}